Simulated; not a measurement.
{"step": "Cu(C2H5)* → Cu* + C2H5*", "face": "Cu(111)", "about": "Part of a network of reactions for the thermal atomic layer deposition of Cu on itself. The slab was cut from the crystal at rev-vdW-DF2's lattice (a = 3.608 Å), and is 6.2 Å thick, with its lowest 50% of atoms held. In rev-vdW-DF2's tests of this slab with Cl, CO and an adatom, a finer k-mesh than the energies' moved an energy of adsorption by up to 0.02 eV (1.4%), a wider cell (where the site was the same) by 0.03 eV (2.2%), and more held layers by 0.04 eV (3.0%), where the percentages are of those energies' mean size.", "method": "Plane-wave PAW DFT in our DFT code. rev-vdW-DF2 made the structures and vibrations, from starts that learned potentials proposed, and r²SCAN+rVV10, optB88-vdW and RPBE are single points on those structures. optB88-vdW is close kin to rev-vdW-DF2, so their agreement shows little, and RPBE has no dispersion, so it binds large fragments too weakly. A star marks what is adsorbed. Each fragment is alone in its cell on a clean face, where a film that grows is crowded and rough. Energies are electronic, with no zero-point energy unless they say so. The slab is Cu64, with its lowest 32 atoms held, in a cell of 0.90 nm² by 25 Å, with a dipole correction. Its k-mesh is 2×2 shifted for structures and 4×4 shifted for energies, which are extrapolated from a Gaussian smearing of 0.2 eV. Each energy had a search for lower electronic states. rev-vdW-DF2's also tested for a magnet, and the other methods have spin only where it found one. Wavenumbers are with the slab held still, so by the reduced mass the stretch of a bond to one of its atoms is too low, by up to about half where that atom is much the lighter. Reactants and products are each at their lowest found, and apart, from runs that aren't among those timed here. Atoms count as bonded within 1.22 times the sum of their covalent radii plus 0.1 Å, and hollows of different stacking aren't told apart.", "search": "The learned potential PET-MAD began 18 scans and 40 guesses with the bonds half made, and refined the lowest, which it also tried at 24 other places. Another learned potential climbed from 32 copies of the lowest tops. DFT tried 4 of the lowest paths, and a lower one may exist. Moves between sites and conformers are taken to be faster than the step. One calculator jumped between all these structures, which is the likely cause of any warning on its trajectory's energy.", "known_errors": ["Against 15 barriers of small molecules on Ru, Rh, Ir and NiAl, derived from measurements (three are those of functionals that match molecular beams, one of them RPBE), the mean absolute error was 0.41 eV (46% of the mean size) in rev-vdW-DF2, 0.50 (55%) in r²SCAN+rVV10, 0.35 (39%) in optB88-vdW and 0.16 (18%) in RPBE. On average rev-vdW-DF2 put the 7 from the gas 0.56 eV (77%) too low, the 5 splittings on the surface 0.29 eV (31%) too low and the 3 recombinations 0.28 eV (22%) too high. In rev-vdW-DF2, 29 differences between them of over 0.2 eV (0.87 on average) were 58% off, and 86% had the right sign. So rev-vdW-DF2 missed our pass mark (0.2 eV and 25%, with differences under 50% off and 85% right in sign). RPBE met it. Trends between faces are barely tested. No measured case had a halogen, a precursor or a large ligand, or was on Mo or a silicide.", "In all 26 whole reactions that were checked against tabulated enthalpies (of metal halides, carbonyls and RuO₄), all four methods put the way from the gaseous precursor to the film too far uphill, by a mean 1.6 to 1.9 eV a molecule (47% to 57% of the mean size). Their spread doesn't show this error, and how it's shared among the steps is unknown.", "A random 162 steps were searched again on PET-MAD alone, about three times as hard and from another seed. In rev-vdW-DF2 its top was over 0.1 eV lower (about 14% of a typical barrier) in 24, and that much higher in 11. Only 10 of the lower ones were converged saddles that lead to the products, and those were at most 0.5 eV lower.", "As a test of the program alone, VASP made r²SCAN+rVV10 single points on the same structures for 1099 steps of smaller fragments without spin. Its barriers differed from our DFT code's by a mean 0.004 eV (0.6% of their mean size), and by at most 0.03."], "outcome": "The top is a saddle that was converged on DFT's forces, with a negative curvature along its mode. DFT relaxations from its two sides gave the structures before and after it. Those could stop at 0.05 eV/Å, so either may be a shelf and no true minimum.", "top_above_the_reactants_eV": {"rev-vdW-DF2": 0.53, "r²SCAN+rVV10": 0.51, "optB88-vdW": 0.52, "RPBE": 0.77, "range": "0.26 eV, 45% of their mean size (0.02 eV without RPBE)"}, "reaction_energy_eV": {"rev-vdW-DF2": 0.34, "r²SCAN+rVV10": 0.27, "optB88-vdW": 0.36, "RPBE": 0.61, "range": "0.34 eV, 86% of their mean size (0.09 eV without RPBE)", "signs": "agree"}, "rates": {"about": "By transition-state theory, at kT/h over the highest in free energy of the top and the two sides, with no tunnelling, diffusion or count of equivalent paths. Where two fragments meet, a constant is per site, and is to be multiplied by both coverages. The adsorbate's atoms vibrate harmonically on a rigid slab, with imaginary modes and those under 50 cm⁻¹ raised to that, which understates the entropy of what is loosely bound.", "°C": [200, 300, 400], "forward": {"rev-vdW-DF2_zero_point_change_to_the_top_eV": -0.03, "rev-vdW-DF2_prefactor_over_the_top_at_300_°C_per_s": "8.2e+11", "log10_rate_constant_per_s": {"rev-vdW-DF2": [6.5, 7.5, 8.1], "r²SCAN+rVV10": [6.8, 7.7, 8.3], "optB88-vdW": [6.6, 7.6, 8.2], "RPBE": [4.0, 5.4, 6.4], "range": [2.8, 2.3, 1.9], "range_without_RPBE": [0.3, 0.2, 0.2]}}, "backward": {"rev-vdW-DF2_zero_point_change_to_the_top_eV": -0.01, "rev-vdW-DF2_prefactor_over_the_top_at_300_°C_per_s": "2.5e+12", "log10_rate_constant_per_s": {"rev-vdW-DF2": [10.4, 10.8, 11.0], "r²SCAN+rVV10": [9.9, 10.4, 10.7], "optB88-vdW": [10.8, 11.0, 11.3], "RPBE": [10.8, 11.1, 11.3], "range": [0.9, 0.7, 0.6], "range_without_RPBE": [0.9, 0.6, 0.6]}}}, "in_rev-vdW-DF2": {"apart": {"Cu(C2H5)*": "Cu to 3 Cu", "Cu*": "Cu to 3 Cu", "C2H5*": "C to 2 Cu"}, "along_the_path": {"before": {"eV_against_the_top_on_the_structures_mesh": -0.54, "parting_Cu1–C2_Å": 1.93, "bonded": "Cu to 3 Cu"}, "top": {"eV_against_the_top_on_the_structures_mesh": 0.0, "parting_Cu1–C2_Å": 2.75, "bonded": "Cu to 3 Cu; C to 1 Cu"}, "after": {"eV_against_the_top_on_the_structures_mesh": -0.16, "parting_Cu1–C2_Å": 4.12, "bonded": "Cu to 3 Cu; C to 2 Cu"}}, "at_the_top": {"bonds_to_the_slab_Å": {"Cu1–Cu(s)": [2.35, 2.36, 2.44], "C2–Cu(s)": [2.03]}, "own_bonds_Å": {"C2–H3": 1.1, "C2–H4": 1.12, "C2–C5": 1.52, "C5–H6": 1.1, "C5–H7": 1.1, "C5–H8": 1.11}, "bader_charge_e": -0.14, "bader_charges_e": {"Cu1": 0.11, "C2": -0.18, "H3": 0.01, "H4": -0.07, "C5": 0.03, "H6": -0.01, "H7": -0.01, "H8": -0.01}, "work_function_eV": {"clean": 5.02, "with_it": 4.52}, "d_band_centre_of_the_bonded_atoms_when_clean_eV": -2.44, "largest_move_of_a_slab_atom_Å": 0.32, "wavenumbers_cm-1": "43i 34 65 89 104 183 185 234 369 528 851 923 974 1107 1169 1346 1360 1419 1429 2662 2891 2948 2955 2975", "structure_Å": "Cu1 0.00 0.00 1.81; C2 -2.38 1.27 2.35; H3 -3.31 0.73 2.56; H4 -1.59 0.62 2.81; C5 -2.35 2.65 3.01; H6 -3.20 3.26 2.69; H7 -1.43 3.21 2.76; H8 -2.40 2.56 4.11; Cu(s) -1.10 -0.90 -0.07; Cu(s) 0.24 1.42 -0.06; Cu(s) 1.47 -0.84 0.06; Cu(s) -2.31 1.34 0.32"}}, "run_times": ["a search for a fragment's poses with the learned potential PET-MAD (72 atoms): 404 s on 16 vCPUs (AMD EPYC).", "a search for a step's saddles with the learned potential PET-MAD (72 atoms): 979 s on 16 vCPUs (AMD EPYC).", "rev-vdW-DF2 search for a saddle and its ends in our DFT code, with the learned potential PET-MAD choosing the steps, 2 runs (72 atoms): 1,310 to 1,477 s each on 16 vCPUs (Intel Xeon).", "rev-vdW-DF2 relaxation of a slab in our DFT code (64 atoms): 33 s on 16 vCPUs (AMD EPYC).", "rev-vdW-DF2 single point on a slab in our DFT code, with a search for lower electronic states, 3 runs (64 to 72 atoms): 22 to 1,067 s each on 16 vCPUs (AMD EPYC, Intel Xeon).", "r²SCAN+rVV10 single point on a slab in our DFT code, with a search for lower electronic states, 2 runs (64 to 72 atoms): 210 to 322 s each on 16 vCPUs (AMD EPYC).", "optB88-vdW single point on a slab in our DFT code, with a search for lower electronic states, 2 runs (64 to 72 atoms): 73 to 108 s each on 16 vCPUs (Intel Xeon).", "RPBE single point on a slab in our DFT code, with a search for lower electronic states, 2 runs (64 to 72 atoms): 50 to 282 s each on 16 vCPUs (AMD EPYC, Intel Xeon).", "searches for saddles and their ends with a learned potential, and not DFT (72 atoms): 30 s on one shared H100.", "rev-vdW-DF2 force constants of an adsorbate by finite differences in our DFT code, 2 runs (72 atoms): 253 to 496 s each on 16 vCPUs (AMD EPYC, Intel Xeon)."]}